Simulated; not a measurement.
{"formula": "Nb3V(PO4)6", "space_group": "P1", "property": "effective masses", "method": {"name": "r²SCAN+U without spin–orbit coupling or phonons, as the bare bands' conductivity masses, averaged over each edge's carriers at 300 K", "program": "The DFT code and BoltzTraP2 26.3.1"}, "notes": ["A carrier's mass is the harmonic mean over directions.", "The distance to the next band is the least at one k-point, among the states within 0.1 eV of the edge.", "A density-of-states mass is that of one band with both spins which would hold as many carriers.", "The moments are held in their order, which a real crystal may have lost at 300 K. Another order, even of nearly the same energy, can halve or double a heavy mass.", "Values are capped at 50 mₑ. A heavier mass is only rough, and the interpolation's noise can make it far too light.", "These masses can depend strongly on the U, and with the same U two codes differed by a quarter in one of our tests. Real carriers in such a crystal may hop as small polarons, which are left out.", "Coordinates of k are in the reciprocal axes of the conventional cell.", "The remaining notes are on the crystal's structure and ground state.", "In our tests on oxides, the gap in r²SCAN with a U missed measured ones by 0.5 eV on average, and was about as often too wide as too narrow.", "r²SCAN+U can choose the wrong magnetic order, or give one to a crystal that really has none.", "With a U, an order of the d orbitals can distort a crystal far more than it really does."], "caution": "Some of these results are doubtful; see the notes after them.", "values": {"electron_mass_mₑ": 7.0, "electron_masses_by_direction_mₑ": {"at 20° from [01−1]": 6.4, "normal to the bc plane": 6.7, "at 12° from c": 8.0}, "electron_density_of_states_mass_mₑ": 6.7, "effective_density_of_conduction_states_at_300_K_per_cm3": 4.4e+20, "conduction_bottom_at": "near k = (0.06, −0.17, 0.09)", "distance_to_the_next_conduction_band_of_its_spin_eV": 0.0, "distance_to_the_conduction_bottom_of_the_other_spin_eV": 0.03, "hole_mass_mₑ": "over 50", "hole_masses_by_direction_mₑ": {"at 7° from [01−1]": "over 50", "at 16° from [1−1−1]": "over 50", "at 14° from a": "over 50"}, "hole_density_of_states_mass_mₑ": 15, "effective_density_of_valence_states_at_300_K_per_cm3": 1.5e+21, "valence_top_at": "zone-boundary point k = (0, 0.5, 0)", "distance_to_the_next_valence_band_of_its_spin_eV": 0.0, "distance_to_the_valence_top_of_the_other_spin_eV": 1.93}, "structure": {"cell": {"a": 8.654, "b": 8.657, "c": 8.932, "alpha": 61.06, "beta": 61.07, "gamma": 60.02}, "sites": [["Nb", "1a", 0, 0, 0], ["Nb", "1a", 0.215, 0.2179, 0.3508], ["Nb", "1a", 0.7167, 0.7195, 0.8455], ["V", "1a", 0.5015, 0.5002, 0.4964], ["P", "1a", 0.1128, 0.3921, 0.6725], ["P", "1a", 0.3263, 0.8846, 0.1798], ["P", "1a", 0.3902, 0.8229, 0.6735], ["P", "1a", 0.6091, 0.3282, 0.1791], ["P", "1a", 0.821, 0.1144, 0.6724], ["P", "1a", 0.8832, 0.6093, 0.1812], ["O", "1a", 0.0587, 0.4291, 0.2041], ["O", "1a", 0.0677, 0.2272, 0.8414], ["O", "1a", 0.1197, 0.3668, 0.5096], ["O", "1a", 0.1433, 0.9394, 0.1466], ["O", "1a", 0.2291, 0.8602, 0.8458], ["O", "1a", 0.2893, 0.4035, 0.65], ["O", "1a", 0.3088, 0.0565, 0.2083], ["O", "1a", 0.3458, 0.7117, 0.3399], ["O", "1a", 0.3597, 0.0059, 0.5132], ["O", "1a", 0.4005, 0.6601, 0.6482], ["O", "1a", 0.4267, 0.3088, 0.2092], ["O", "1a", 0.4909, 0.8618, 0.0052], ["O", "1a", 0.572, 0.7884, 0.6977], ["O", "1a", 0.6063, 0.346, 0.3385], ["O", "1a", 0.6382, 0.4949, 0.0062], ["O", "1a", 0.6525, 0.2885, 0.6553], ["O", "1a", 0.7149, 0.5977, 0.346], ["O", "1a", 0.771, 0.1469, 0.1431], ["O", "1a", 0.7879, 0.9415, 0.6984], ["O", "1a", 0.8548, 0.6422, 0.0096], ["O", "1a", 0.8655, 0.0657, 0.8407], ["O", "1a", 0.9356, 0.773, 0.1461], ["O", "1a", 0.9408, 0.5717, 0.7011], ["O", "1a", 0.9996, 0.127, 0.5076]], "relaxed_in": "r²SCAN+U (U = 1 eV on V)", "starting_structure": "a calculated one from the Materials Project"}, "ground_state": {"method": "r²SCAN+U", "program": "dft", "energy_above_hull_meV_per_atom": 0, "magnetic_order": "ferromagnetic", "kind_of_order_is_decided_in_this_method": false}, "notes_on_the_results": {"notes": ["Holes, whose edge lies at the zone-boundary point k = (0, 0.5, 0): 67 mₑ at 7° from [01−1], 120 at 16° from [1−1−1] and 320 at 14° from a, with a harmonic mean of 120. Their density-of-states mass, that of one band with both spins which would hold as many carriers as all their valleys do, is 15.4 mₑ. At the edge's own wavevector, the next band of its spin lies 0.04 eV lower. Among the states within 0.1 eV of the edge, that vertical distance falls to zero. The other spin's edge lies about 1.93 eV lower.", "HSE06 puts the conduction bottom at zone-boundary point k = (0, 0, 0.5), so the electrons' masses may differ from these.", "HSE06 puts the valence top at zone-boundary point k = (0, 0, 0.5), so the holes' masses may differ from these.", "The gap of these bands, 1.52 eV, is well under HSE06's, 2.70, but HSE06 can overstate the gaps of such compounds, so either may be the nearer.", "The remaining notes are on the crystal's structure and ground state.", "The crystal's structure is within 0.1 Å of space group R3.", "The crystal's relaxation began in space group R3 with 34 atoms in the primitive cell, and didn't keep that symmetry.", "The magnetic order is undecided, since the lowest states are too close to rank with confidence. The spins lie 8.7 Å or more apart and hardly couple, so they would be paramagnetic at all but the lowest temperatures."], "on_the_method": {"known_error": "We have no test on magnets or on bands as narrow as its electrons' and holes', whose masses depend strongly on the functional and the U, and whose real carriers often hop as small polarons."}}, "run_times": {"this_property": ["r²SCAN+U single point with band energies, 6 runs (34 atoms, 120 k-points, spin-polarised): from 2.2 min (bands at 1 k-point) to 8.6 min (bands at 308 k-points) on 16 vCPUs, summing to 27 min.", "BoltzTraP2, band interpolation and Boltzmann transport (34 atoms, 15 bands, 603 irreducible k-points): 6 s on 4 vCPUs (AMD EPYC).", "Together these used 7.2 vCPU-hours."]}}